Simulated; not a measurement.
{"formula": "C12H18Cl4N2OZn", "space_group": "P-1", "property": "Bader charges", "method": {"name": "r²SCAN+rVV10, with Bader's analysis of the density", "program": "our DFT code", "known_error": "In our tests on over 100 crystals, our DFT code's and VASP's mean charges of an element differed by 0.01 e in the median, and by about 0.3 e at most, in perchlorates, where our DFT code's match a calculation with all the electrons."}, "notes": ["Sites are numbered by element in the order of the structure's list, and are given only where an element's atoms differ by 0.05 e or more.", "A Bader charge is not an oxidation state: in a salt it's usually smaller, and in an alloy it also counts how the atoms share the space.", "Our own script averages the atoms' charges, and gives any maximum of the density on a bond between two like atoms of a non-metal or metalloid to those atoms.", "The remaining notes are on the crystal's structure and ground state.", "In a crystal of molecules, the gap in r²SCAN+rVV10 was typically 35 to 45% narrower than by G₀W₀ in our tests."], "structure": {"cell": {"a": 7.467, "b": 9.683, "c": 12.9, "alpha": 94.44, "beta": 106.76, "gamma": 110.72}, "sites": [["N", "2i", 0.1242, 0.4747, 0.1768], ["N", "2i", 0.162, 0.0783, 0.8218], ["H", "2i", 0.0285, 0.5681, 0.8727], ["H", "2i", 0.0087, 0.0088, 0.796], ["H", "2i", 0.1042, 0.4126, 0.3724], ["H", "2i", 0.143, 0.9631, 0.6244], ["H", "2i", 0.2013, 0.5248, 0.1255], ["H", "2i", 0.1612, 0.385, 0.197], ["H", "2i", 0.2, 0.1484, 0.8962], ["H", "2i", 0.1931, 0.5992, 0.5422], ["H", "2i", 0.2364, 0.1057, 0.482], ["H", "2i", 0.2345, 0.0045, 0.8349], ["H", "2i", 0.2449, 0.7726, 0.1967], ["H", "2i", 0.2592, 0.7291, 0.0194], ["H", "2i", 0.2911, 0.3782, 0.8381], ["H", "2i", 0.3074, 0.8697, 0.5387], ["H", "2i", 0.3299, 0.9572, 0.3644], ["H", "2i", 0.3622, 0.6243, 0.992], ["H", "2i", 0.3577, 0.3824, 0.5186], ["H", "2i", 0.3804, 0.5194, 0.6963], ["Zn", "2i", 0.3936, 0.1616, 0.1529], ["C", "2i", 0.1542, 0.5319, 0.3719], ["C", "2i", 0.1709, 0.5832, 0.2763], ["C", "2i", 0.1954, 0.0848, 0.6388], ["C", "2i", 0.2138, 0.1635, 0.7382], ["C", "2i", 0.2033, 0.6366, 0.4663], ["C", "2i", 0.2326, 0.7347, 0.2722], ["C", "2i", 0.2472, 0.1649, 0.5597], ["C", "2i", 0.2666, 0.7894, 0.464], ["C", "2i", 0.2784, 0.319, 0.7599], ["C", "2i", 0.2802, 0.8382, 0.367], ["C", "2i", 0.3145, 0.321, 0.5802], ["C", "2i", 0.3287, 0.3977, 0.6798], ["O", "2i", 0.2408, 0.6233, 0.007], ["Cl", "2i", 0.205, 0.9316, 0.044], ["Cl", "2i", 0.2617, 0.205, 0.2846], ["Cl", "2i", 0.2763, 0.794, 0.7737], ["Cl", "2i", 0.3587, 0.3334, 0.0448]], "relaxed_in": "r²SCAN+rVV10", "starting_structure": "a measured one from the Crystallography Open Database"}, "values": {"mean_charges_e": {"N": -1.17, "H": 0.27, "Zn": 1.16, "C": 0.02, "O": -1.23, "Cl": -0.69}, "charges_of_unlike_sites_e": {"H1": 0.51, "H2": 0.49, "H3": 0.09, "H4": 0.08, "H5": 0.51, "H6": 0.48, "H7": 0.49, "H8": 0.07, "H9": 0.07, "H10": 0.49, "H11": 0.09, "H12": 0.6, "H13": 0.08, "H14": 0.06, "H15": 0.06, "H16": 0.61, "H17": 0.06, "H18": 0.07, "C1": -0.01, "C2": 0.23, "C3": -0.01, "C4": 0.22, "C5": -0.02, "C6": -0.02, "C7": -0.02, "C8": -0.02, "C9": -0.01, "C10": -0.03, "C11": -0.02, "C12": -0.03}, "mean_basin_volumes_Å3": {"N": 13.2, "H": 4.7, "Zn": 12.3, "C": 11.2, "O": 19.1, "Cl": 32.4}}, "ground_state": {"method": "r²SCAN+rVV10", "program": "our DFT code", "energy_above_hull_meV_per_atom": 114, "magnetic_order": "none"}, "run_times": {"this_property": ["Our DFT code, r²SCAN+rVV10 single point with Bader charges (76 atoms, 60 k-points): 39 s on 16 vCPUs (AMD EPYC)."]}}